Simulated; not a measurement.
{"formula": "SrZn3Ge2", "space_group": "C2/m", "property": "orbital make-up of the electronic states", "method": {"name": "r²SCAN, with Löwdin's projections of the states", "program": "our DFT code", "known_error": "In our tests on 61 crystals, our DFT code and VASP agreed within 0.05 eV on a centre and 1 point on a share nine times in ten, but another choice of orbitals often changes a share by 10 to 60% of itself, and typically moves a centre by 0.1 eV, or by 0.3 for an early metal's d and 0.7 for a metal's p."}, "notes": ["Our DFT code projects the states on free atoms' orbitals, made orthogonal by Löwdin's method, and our own script averages over energy, so counts and shares are approximate.", "A shell's centre is the mean energy of the middle 80% of its filled states, over all its element's atoms, and its marks are the means around their 10% and 90% points. Its count includes its share of the bonds, so a formally empty shell has one too.", "In our tests against measurement (in arXiv:1505.05245 and arXiv:2007.11150), r²SCAN put the d states of Zn and Cd 1.6 to 3.2 eV too high.", "Energies are from the Fermi level, and states are counted down to −17 eV. A shell may have gaps between its marks, so its centre is a mean and needn't be a level. Weight in a distant band can pull a mark far out, and the centre too.", "Densities of states are of both spins, and are converged to about 5%, except beside narrow peaks and in dips. Those at the Fermi level are averaged over about 0.1 eV, so beside a steep edge they take in its tail.", "The rest of the states lies in shells that aren't named, such as most elements' outer s, or in no orbital, as between the atoms. Most metals' empty p shells aren't projected on, so their neighbours' counts and shares take in part of that weight.", "The empty d shell of Sr is projected on for the shares, and not for the counts.", "The d shell of Sr is wide enough to take in part of the neighbours' states, so its weight at the Fermi level can be too high."], "values": {"filled_shells": {"Zn 3d": {"electrons_per_atom": 10.0, "centre_eV": -7.99, "lower_mark_eV": -8.4, "upper_mark_eV": -7.6}, "Ge 4s": {"electrons_per_atom": 1.7, "centre_eV": -8.94, "lower_mark_eV": -11.0, "upper_mark_eV": -3.9}, "Ge 4p": {"electrons_per_atom": 4.0, "centre_eV": -3.16, "lower_mark_eV": -6.8, "upper_mark_eV": -1.0}}, "states_at_the_fermi_level_per_eV_per_atom": 0.18, "mean_states_per_eV_per_atom_in_ranges_from_the_fermi_level": {"−1.5 to 0 eV": 0.25, "−0.3 to 0 eV": 0.19, "0 to 0.3 eV": 0.19, "0 to 1.5 eV": 0.31}, "shares_at_the_fermi_level_percent": {"Ge 4p": 42, "Sr 4d": 13, "Ge 4s": 7, "Zn 3d": 2, "the rest": 36}, "states_at_the_fermi_level_per_eV_per_atom_of_its_element": {"Sr 4d": 0.14, "Zn 3d": 0.007, "Ge 4s": 0.037, "Ge 4p": 0.22}}, "structure": {"cell": {"a": 16.233, "b": 4.157, "c": 7.667, "beta": 113.79}, "sites": [["Sr", "4i", 0.1459, 0, 0.0618], ["Zn", "4i", 0.0447, 0, 0.3924], ["Zn", "4i", 0.3193, 0, 0.5574], ["Zn", "4i", 0.406, 0, 0.3337], ["Ge", "4i", 0.1995, 0, 0.6883], ["Ge", "4i", 0.4849, 0, 0.82]], "relaxed_in": "r²SCAN", "starting_structure": "a calculated one from the Alexandria database"}, "ground_state": {"method": "r²SCAN", "program": "our DFT code", "energy_above_hull_meV_per_atom": 76, "magnetic_order": "none"}, "notes_on_the_results": {"notes": ["Within 1.5 eV of the Fermi level the density of states, per eV and atom and averaged over about 0.1 eV, is highest (0.45) at +1.25 eV. Within 1.5 eV of the Fermi level it is lowest (0.17) at +0.30 eV."]}, "run_times": {"this_property": ["Our DFT code, r²SCAN single point with density of states, 2 runs (12 atoms, 405 k-points, 2,560-point k-mesh for the density of states): 74 s to 1.9 min each on 16 vCPUs.", "Of these, the runs added for the analysis of the shells (methods run: r²SCAN) used 20 vCPU-minutes.", "Of these, the runs added for the analysis of the Fermi level (methods run: r²SCAN) used 31 vCPU-minutes.", "A calculation may also rest on runs that weren't added for it."]}}